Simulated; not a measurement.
{"formula": "Pt2Sn3", "space_group": "P6_3/mmc", "property": "Bader charges", "method": {"name": "r²SCAN, with Bader's analysis of the density", "program": "our DFT code", "known_error": "In our tests on over 100 crystals, our DFT code's and VASP's mean charges of an element differed by 0.01 e in the median, and by about 0.3 e at most, in perchlorates, where our DFT code's match a calculation with all the electrons."}, "notes": ["A Bader charge is not an oxidation state: in a salt it's usually smaller, and in an alloy it also counts how the atoms share the space.", "Our own script averages the atoms' charges, and gives any maximum of the density on a bond between two like atoms of a non-metal or metalloid to those atoms.", "Electrons between the atoms, as in an electride, count as an atom's unless the density has a maximum there.", "The values leave out spin–orbit coupling."], "values": {"mean_charges_e": {"Pt": -1.15, "Sn": 0.76}, "mean_basin_volumes_Å3": {"Pt": 23.7, "Sn": 20.2}}, "structure": {"cell": {"a": 4.368, "c": 13.068}, "sites": [["Pt", "4f", "1/3", "2/3", 0.1428], ["Sn", "2b", 0, 0, 0.25], ["Sn", "4f", "1/3", "2/3", 0.5714]], "relaxed_in": "r²SCAN", "starting_structure": "a measured one from the Crystallography Open Database"}, "ground_state": {"method": "r²SCAN", "program": "our DFT code", "energy_above_hull_meV_per_atom": 0, "magnetic_order": "none"}, "run_times": {"this_property": ["Our DFT code, r²SCAN single point with Bader charges (10 atoms, 484 k-points): 36 s on 4 vCPUs (Intel Xeon)."]}}